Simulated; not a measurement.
{"formula": "NiCo3Se4", "space_group": "P-43m", "property": "altermagnetism and spin splitting", "method": {"name": "r²SCAN", "program": "dft", "known_error": "Its classing of a given order agreed with a second analysis for all 137 antiferromagnets in our tests, so it is as sure as the calculated order and structure."}, "notes": ["The remaining notes are on the crystal's structure and ground state.", "Without a U, r²SCAN can turn an insulating sulfide or selenide with moments into a metal, as r²SCAN did GaV₄S₈ in our tests, though most such metals had no gap in HSE06 either.", "r²SCAN can give a metal moments that are too large, or that the real one lacks, and can choose the wrong order.", "r²SCAN puts the magnetic metals Cr, Fe and Co too low in energy beside many of their compounds, so this crystal's energy above the hull may be too high."], "caution": "The crystal's structure or ground state is in some doubt; see the notes after the results.", "structure": {"cell": {"a": 5.415}, "sites": [["Ni", "1a", 0, 0, 0], ["Co", "3d", 0.5, 0, 0], ["Se", "4e", 0.2546, 0.2546, 0.2546]], "relaxed_in": "r²SCAN", "starting_structure": "a calculated one from the Alexandria database"}, "values": {"is_altermagnet": false, "largest_spin_moment_within_a_sphere_μB": 2.11}, "ground_state": {"method": "r²SCAN", "program": "dft", "energy_above_hull_meV_per_atom": 73, "magnetic_order": "antiferromagnetic"}, "notes_on_the_results": {"notes": ["In the calculated order, spins are opposed in 2/3 of the Co–Co pairs at 3.83 Å and in 1/3 at 5.41 Å. The real crystal's pattern can be another.", "It isn't an altermagnet, since a translation takes one spin's atoms to the other's, which makes the two spins' bands the same at every k-point. None of the orders that were searched is one.", "The remaining notes are on the crystal's structure and ground state.", "In its magnetic order, a distortion strains the crystal by up to 2.1% and shifts atoms by up to 0.02 Å, which is averaged out in the structure that is given."]}}